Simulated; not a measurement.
{"formula": "Mg2RhIn2", "space_group": "Ibam", "property": "relaxed structure and formation energy", "method": {"name": "r²SCAN", "program": "dft", "known_error": "On alloys and other crystals with few anions or none in our tests, it missed measured formation enthalpies by 0.05 eV per atom and volumes by 1.5% on average. Its competing phases and elements may have used any of our builds. Put on one zero, their energies agreed within 0.13 meV per atom in nine of ten, but about one magnetic run in fifty ended in another state."}, "notes": ["A learned potential took the relaxation's first steps, and DFT finished it. No distortion of lower symmetry was looked for, except any that an order of spins or orbitals brings, so the crystal may be unstable against one.", "The hull is built from a list of measured and predicted phases of these elements, in the same method. Most of those were relaxed by a learned potential and then loosely by DFT, which in a few left the potential's cell as it was.", "In our tests the cohesive energies of 22 transition metals missed by 0.4 eV per atom on average, and a compound carries its elements' errors in proportion.", "The states at the Fermi level are averaged over about 0.1 eV.", "The formation energy is relative to hcp Mg, fcc Rh and tetragonal In.", "Our list of phases has no other structure of this formula, so none was compared."], "caution": "Some of these results are doubtful; see the notes after them.", "values": {"formation_energy_eV_per_atom": -0.279, "energy_above_hull_meV_per_atom": 95, "cohesive_energy_eV_per_atom": 3.01, "band_gap_eV": 0.0, "states_at_fermi_level_per_eV_per_atom": 0.48, "unenhanced_sommerfeld_coefficient_mJ_per_K2_per_mol_of_atoms": 1.12, "density_g_per_cm3": 5.88, "volume_Å3_per_atom": 21.52, "magnetic_order": "none", "dimensions_of_bonding": 3, "is_polar": false, "nearest_neighbours_Å": {"Mg–Rh": 2.69, "Rh–In": 2.7}, "neighbours": {"Mg": "2 Rh at 2.69 Å and 6 In at 2.96 to 3.22 Å", "Rh": "4 Mg at 2.69 Å, 4 In at 2.70 Å and 2 Rh at 2.89 Å", "In": "2 Rh at 2.70 Å, 6 Mg at 2.96 to 3.22 Å and 1 In at 3.05 Å"}, "shortest_distances_of_other_pairs_Å": {"Mg–Mg": 3.61}, "lowest_mixture_of_other_formulas": [{"formula": "Mg2RhIn3", "space_group": "Pmma", "share_of_atoms": 0.6, "formation_energy_eV_per_atom": -0.337, "structure_is_by_analogy": true}, {"formula": "Mg3RhIn", "space_group": "Cmcm", "share_of_atoms": 0.25, "formation_energy_eV_per_atom": -0.377, "structure_is_by_analogy": true}, {"formula": "MgRhIn", "space_group": "P4_2/mmc", "share_of_atoms": 0.15, "formation_energy_eV_per_atom": -0.513, "structure_is_from": "Alexandria"}], "energy_above_that_mixture_meV_per_atom": 95}, "structure": {"cell": {"a": 6.17, "b": 12.065, "c": 5.782}, "sites": [["Mg", "8j", 0.1751, 0.1654, 0], ["Rh", "4a", 0, 0, 0.25], ["In", "8j", 0.1741, 0.4105, 0]], "relaxed_in": "r²SCAN", "before_relaxation": {"source": "a calculated one from the Alexandria database", "space_group": "Ibam", "cell": {"a": 6.224, "b": 12.269, "c": 5.757}, "sites": [["Mg", "8j", 0.1708, 0.1662, 0], ["Rh", "4a", 0, 0, 0.25], ["In", "8j", 0.1716, 0.4088, 0]]}}, "notes_on_the_results": {"notes": ["In a separate calculation of its elastic constants at 0 K, a strain lowered the structure's energy, so it came out mechanically unstable. These values are for it undistorted.", "No lower state came from starting with parallel or opposed spins."]}, "run_times": {"relaxation_and_ground_state": ["The learned potential PET-MAD, first guess at the structure, which DFT may not use (10 atoms): 16 s on 4 vCPUs (Intel Xeon).", "r²SCAN single point, 7 runs (10 atoms): from 8 s (144 k-points, light settings) to 20 s (144 k-points, spin-polarised, light settings) on 4 vCPUs (AMD EPYC), summing to 1.7 min.", "r²SCAN single point, 4 runs (20 atoms, spin-polarised, light settings): from 11 s to 15 s (both of those: 72 k-points) on 16 vCPUs (AMD EPYC), summing to 52 s.", "r²SCAN relaxation, 2 runs (10 atoms, 5 steps): 9 s (200 k-points) and 16 s (432 k-points) on 16 vCPUs (AMD EPYC).", "r²SCAN single point with band energies (10 atoms, 240 k-points, bands at 171 k-points): 11 s on 16 vCPUs (AMD EPYC).", "Together these used 31 vCPU-minutes."]}}